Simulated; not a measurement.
{"formula": "Cu3SnBr2F6", "space_group": "C2/m", "property": "Mössbauer parameters", "of": {"nucleus": "119Sn"}, "method": {"name": "r²SCAN", "program": "dft", "known_error": "In our tests its isomer shifts missed 27 measured ones by 0.12 mm/s on average, and its splittings were typically a quarter off, and too large for tin(II)."}, "notes": ["The parameters are for atoms at rest. Velocities are for the γ ray of 23.87 keV. They are calculated without the U, on the structure and in the magnetic order that r²SCAN+U gave. The splitting has the sign of eQVzz, for the excited level's tabulated quadrupole moment Q of −132 mb (Stone, IAEA, INDC(NDS)-0833, 2021).", "The hyperfine field rests on the calculated magnetic order, leaves out its orbital and dipolar parts, and isn't given as a value. At Sb in Pd₂MnSb it was 15% too large (Phys. Rev. C 13, OSTI 7362589).", "The isomer shift is against CaSnO₃ or SnO₂, from the density at the nucleus by a straight line that is fitted to the measured shifts of 27 sites. How well it ranks similar crystals hasn't been tested.", "Spin–orbit coupling is left out, which can move the gradients at and beside Sn. In our tests it moved some heavy elements' by next to nothing, and Bi's in Bi₂Se₃ by over half.", "The gradients are those of the magnetic state, whose order, uneven filling of the orbitals or slight distortion can give a site a gradient or an asymmetry that the structure's symmetry forbids.", "The remaining notes are on the crystal's structure and ground state.", "r²SCAN+U can choose the wrong magnetic order, or give one to a crystal that really has none."], "caution": "The crystal's structure or ground state is in some doubt; see the notes after the results.", "values": {"sites": {"Sn": {"isomer_shift_mm_per_s": -0.16, "quadrupole_splitting_mm_per_s": 1.0, "Vzz_1e21_V_per_m2": -12.0, "asymmetry": 0.06, "Vzz_axis": "towards a neighbouring F", "contact_hyperfine_field_T": null}}}, "structure": {"cell": {"a": 16.09, "b": 5.545, "c": 5.3, "beta": 101.93}, "sites": [["Cu", "2a", 0, 0, 0], ["Cu", "4f", 0.25, 0.25, 0.5], ["Sn", "2d", 0, 0.5, 0.5], ["Br", "4i", 0.1833, 0, 0.1741], ["F", "4i", 0.3824, 0, 0.5269], ["F", "8j", 0.026, 0.2441, 0.7709]], "relaxed_in": "r²SCAN+U (U = 3 eV on Cu)", "starting_structure": "a calculated one from the Alexandria database"}, "ground_state": {"method": "r²SCAN+U", "program": "dft", "energy_above_hull_meV_per_atom": 77, "magnetic_order": "ferromagnetic", "kind_of_order_is_decided_in_this_method": false}, "notes_on_the_results": {"notes": ["At Sn the calculation gives a contact hyperfine field of −14.4 T, counted as positive along the crystal's net spin moment.", "By Löwdin's projections, Sn's valence shell holds 0.73 s and 1.18 p electrons, of which the p orbital along the axis of Vzz holds 0.40 electrons, and the two across it 0.39 each on average. These counts move charge from anions to cations, so they compare only between sites with like neighbours, and to about 0.03 electron. In our tests an imbalance of under 0.2 electron followed the gradient poorly. In a few test crystals an s electron was worth about +3.6 mm/s of shift, and a p electron −0.4.", "The remaining notes are on the crystal's structure and ground state.", "The crystal's relaxation moved far from the starting structure.", "The magnetic order is undecided, since the lowest states are too close to rank with confidence.", "The electrons with a U may settle in several states, and this is the lowest that a search found in this cell.", "The crystal comes out as a metal with its U, which suits insulators: a U favours moments, and an order of charges or orbitals that would open a gap can be missed."]}, "run_times": {"this_property": ["r²SCAN single point (12 atoms, 48 k-points, spin-polarised): 62 s on 4 vCPUs (Intel Xeon).", "r²SCAN single point, 2 runs (12 atoms, 432 k-points, spin-polarised): 70 to 91 s each on 16 vCPUs (Intel Xeon).", "r²SCAN single point with electric field gradients, 2 runs (12 atoms, spin-polarised): 53 s (432 k-points) and 2.1 min (864 k-points) on 16 vCPUs (Intel Xeon).", "Together these used 95 vCPU-minutes."]}}